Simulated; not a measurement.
{"formula": "LaMnRuAs2", "space_group": "I-4m2", "property": "orbital make-up of the electronic states", "method": {"name": "r²SCAN, with Löwdin's projections of the states", "program": "our DFT code", "known_error": "In our tests on 61 crystals, our DFT code and VASP agreed within 0.05 eV on a centre and 1 point on a share nine times in ten, but another choice of orbitals often changes a share by 10 to 60% of itself, and typically moves a centre by 0.1 eV, or by 0.3 for an early metal's d and 0.7 for a metal's p."}, "notes": ["Our DFT code projects the states on free atoms' orbitals, made orthogonal by Löwdin's method, and our own script averages over energy, so counts and shares are approximate.", "A shell's centre is the mean energy of the middle 80% of its filled states, over all its element's atoms, and its marks are the means around their 10% and 90% points. Its count includes its share of the bonds, so a formally empty shell has one too.", "Energies are from the Fermi level, and states are counted down to −12 eV, or −17 for La 5d, As 4s and As 4p. A shell may have gaps between its marks, so its centre is a mean and needn't be a level. Weight in a distant band can pull a mark far out, and the centre too.", "Densities of states are of both spins, and are converged to about 5%, except beside narrow peaks and in dips. Those at the Fermi level are averaged over about 0.1 eV, so beside a steep edge they take in its tail.", "The rest of the states lies in shells that aren't named, such as most elements' outer s, or in no orbital, as between the atoms. Most metals' empty p shells aren't projected on, so their neighbours' counts and shares take in part of that weight.", "The d shell of La is wide enough to take in part of the neighbours' states, so its weight in the filled states and at the Fermi level can be too high.", "The f shell of La is empty in the free atom, so its count is mixed in from other states, and its weight in the filled states and at the Fermi level depends much on the projection.", "The remaining notes are on the crystal's structure and ground state.", "r²SCAN can give a metal moments that are too large, or that the real one lacks, and can choose the wrong order."], "caution": "The crystal's structure or ground state is in some doubt; see the notes after the results.", "structure": {"cell": {"a": 3.991, "c": 12.181}, "sites": [["La", "2a", 0, 0, 0], ["Mn", "2c", 0, 0.5, 0.25], ["Ru", "2d", 0, 0.5, 0.75], ["As", "4e", 0, 0, 0.3707]], "relaxed_in": "r²SCAN", "starting_structure": "a calculated one from the Alexandria database"}, "values": {"filled_shells": {"La 5d": {"electrons_per_atom": 2.2, "centre_eV": null, "lower_mark_eV": null, "upper_mark_eV": -0.5}, "La 4f": {"electrons_per_atom": 0.2, "centre_eV": -2.0, "lower_mark_eV": -5.2, "upper_mark_eV": -0.3}, "Mn 3d": {"electrons_per_atom": 5.6, "centre_eV": -3.16, "lower_mark_eV": -5.0, "upper_mark_eV": -1.3}, "Ru 4d": {"electrons_per_atom": 7.4, "centre_eV": -2.64, "lower_mark_eV": -5.0, "upper_mark_eV": -0.8}, "As 4s": {"electrons_per_atom": 1.5, "centre_eV": -11.9, "lower_mark_eV": -12.4, "upper_mark_eV": -8.1}, "As 4p": {"electrons_per_atom": 3.6, "centre_eV": -4.1, "lower_mark_eV": -5.7, "upper_mark_eV": -1.4}}, "states_at_the_fermi_level_per_eV_per_atom": 0.45, "mean_states_per_eV_per_atom_in_ranges_from_the_fermi_level": {"−1.5 to 0 eV": 0.61, "−0.3 to 0 eV": 0.38, "0 to 0.3 eV": 0.61, "0 to 1.5 eV": 0.74}, "shares_at_the_fermi_level_percent": {"Ru 4d": 37, "As 4p": 22, "La 5d": 16, "Mn 3d": 13, "La 4f": 5, "As 4s": 2, "the rest": 6}, "states_at_the_fermi_level_per_eV_per_atom_of_its_element": {"La 5d": 0.36, "La 4f": 0.11, "Mn 3d": 0.29, "Ru 4d": 0.83, "As 4s": 0.022, "As 4p": 0.24}}, "ground_state": {"method": "r²SCAN", "program": "our DFT code", "energy_above_hull_meV_per_atom": 102, "magnetic_order": "antiferromagnetic"}, "notes_on_the_results": {"notes": ["Part of La 5d lies far down, among the s bands, which pull its lower mark down to −8.9 eV, and can pull its centre too, which comes out at −2.87 eV, so neither is given as a value.", "Within 1.5 eV of the Fermi level the density of states, per eV and atom and averaged over about 0.1 eV, is highest (1.24) at the upper end of that range. Within 1.5 eV of the Fermi level it is lowest (0.34) at −0.25 eV.", "The remaining notes are on the crystal's structure and ground state.", "In its magnetic order, a distortion strains the crystal by up to 0.3% and shifts atoms by up to 0.01 Å, which is averaged out in the structure that is given."]}, "run_times": {"this_property": ["Our DFT code, r²SCAN single point with density of states (10 atoms, 405 k-points, 2,601-point k-mesh for the density of states, spin-polarised): 2.8 min on 16 vCPUs (AMD EPYC)."]}}